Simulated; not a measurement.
{"formula": "KOs2O6", "space_group": "Fd-3m", "property": "relaxed structure and ground state", "method": {"name": "vdW-DF2", "program": "VASP 6.6.1", "in_general": "The crystal is relaxed with density functional theory in VASP, a plane-wave PAW code, using vdW-DF2, a nonlocal van der Waals functional, with spin. DFT starts from a learned potential's guess (PET-MAD or PET-OMat) where that lies near the starting structure, and from the starting structure too where the guess goes far. A few collinear magnetic orders are tried wherever a moment survives, and the relaxation keeps the starting symmetry unless such an order lowers it. All this is at 0 K, for perfectly ordered crystals, without zero-point energy, spin–orbit coupling or a Hubbard U. VASP gives the energies, forces and stresses, and our own optimiser moves the atoms and the cell, with the stress corrected for the finite cutoff."}, "values": {"volume_Å3_per_atom": 15.35, "density_g_per_cm3": 6.2, "formation_energy_eV_per_atom": -1.498, "band_gap_eV": 0.0, "magnetic_order": "none"}, "structure": {"origin_choice": 2, "cell": {"a": 10.339}, "sites": [["K", "8a", 0.125, 0.125, 0.125], ["Os", "16d", 0.5, 0.5, 0.5], ["O", "48f", 0.4333, 0.125, 0.125]], "relaxed_in": "vdW-DF2", "starting_structure": "a measured one from the Crystallography Open Database", "before_relaxation": {"space_group": "Fd-3m", "origin_choice": 2, "cell": {"a": 10.086}, "sites": [["K", "8a", 0.125, 0.125, 0.125], ["Os", "16d", 0.5, 0.5, 0.5], ["O", "48f", 0.436, 0.125, 0.125]]}}, "measured": ["Measured at an unlisted temperature: a = 10.086 Å (Journal of Solid State Chemistry 179, 336, 2006; COD 1529026). The relaxed volume is 7.7% larger. In the measured cell, the relaxed fractional coordinates put every atom within 0.03 Å of its measured place."], "notes_on_the_results": {"notes": ["Relaxed KOs₂O₆: space group Fd-3m, 18 atoms in the primitive cell, 15.35 Å³ per atom, 6.20 g/cm³", "Neighbours: K has 18 O (6 at 3.19 and 12 at 3.70 Å). Os has 6 O at 1.95 Å [OsO₆ octahedron]. O has 2 Os at 1.95 Å (139° apart) and 3 K (1 at 3.19 and 2 at 3.70 Å). The shortest Os–Os distance is 3.66 Å.", "Formation energy: −1.498 eV per atom, from bcc K (space group Im-3m), hcp Os (space group P6_3/mmc) and O₂ molecules.", "Magnetism: no moments. No lower state came from starting with parallel or opposed spins.", "Band gap (vdW-DF2): none, so it is a metal. The density of states at the Fermi level, averaged over about 0.1 eV, is 0.37 per eV per atom."]}, "run_times": {"this_calculation": ["VASP, vdW-DF2 single point, 7 runs: from 33 s (18 atoms, 4×4×4 k-mesh, light settings) to 7.2 min (36 atoms, 32 k-points, spin-polarised, light settings) on 32 vCPUs, summing to 20 min.", "The learned potential PET-OMat, finite-difference Hessian to precondition DFT's relaxation (18 atoms): 10 s on 4 vCPUs (AMD EPYC).", "VASP, vdW-DF2 relaxation (18 atoms, 4×4×4 k-mesh, 3 steps): 2.5 min on 32 vCPUs (AMD EPYC).", "VASP, vdW-DF2 single point with band energies (18 atoms, 6×6×6 k-mesh, bands at 32 k-points): 2.5 min on 32 vCPUs (AMD EPYC).", "Together these used 13 vCPU-hours."]}}